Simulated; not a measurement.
{"formula": "Cs3MnF7", "space_group": "P4/mbm", "property": "orbital make-up of the electronic states", "method": {"name": "r²SCAN+U (U = 1.7 eV on Mn), with Löwdin's projections of the states", "program": "our DFT code", "known_error": "In our tests on eleven compounds of Cr to Ni, VASP's U, which acts on other orbitals than our DFT code's, gave the d states 1 to 9 points more of the valence edge, in one made the lowest empty state another band's, and moved the d states' centre up by up to 0.4 eV and the anion's p down by up to 0.6 in the five where those were compared, while another choice of orbitals often changes a share by 10 to 60% of itself."}, "notes": ["Our DFT code projects the states on free atoms' orbitals, made orthogonal by Löwdin's method, and our own script averages over energy, so counts and shares are approximate.", "A shell's centre is the mean energy of the middle 80% of its filled states, over all its element's atoms, and its marks are the means around their 10% and 90% points. Its count includes its share of the bonds, so a formally empty shell has one too.", "What a shell has below the lowest energy that is counted, as in the 2s bands of N, O and F, is left out, so its count can be short.", "Energies are from the valence-band top, and states are counted down to −12 eV, or −17 for Cs 5p. A shell may have gaps between its marks, so its centre is a mean and needn't be a level. Weight in a distant band can pull a mark far out, and the centre too.", "The U lowers the filled states of the shell that it acts on and raises the empty ones, so these figures depend on its size.", "The shares of the highest filled and the lowest empty state are means over any states that are degenerate with them. Those within 0.3 eV can differ, since a flatter band nearby can outweigh that state.", "The rest of the states lies in shells that aren't named, such as most elements' outer s, or in no orbital, as between the atoms. Most metals' empty p shells aren't projected on, so their neighbours' counts and shares take in part of that weight.", "The empty d shell of Cs isn't projected on, so the other atoms' shares take in part of that weight.", "These states are calculated without spin–orbit coupling, which would split Cs 5p.", "The remaining notes are on the crystal's structure and ground state.", "In our tests on five chlorides and bromides, the gap in r²SCAN with a U was up to 1.5 eV too narrow. We have tested no fluoride, whose gap may be several eV too narrow.", "r²SCAN+U can choose the wrong magnetic order, or give one to a crystal that really has none."], "caution": "The crystal's structure or ground state is in some doubt; see the notes after the results.", "values": {"filled_shells": {"Cs 5p": {"electrons_per_atom": 6.0, "centre_eV": -5.58, "lower_mark_eV": -6.1, "upper_mark_eV": -4.3}, "Mn 3d": {"electrons_per_atom": 4.6, "centre_eV": -4.55, "lower_mark_eV": -6.2, "upper_mark_eV": -1.6}, "F 2p": {"electrons_per_atom": 5.7, "centre_eV": -2.76, "lower_mark_eV": -5.2, "upper_mark_eV": -0.6}}, "shares_within_0.3_eV_of_the_valence_band_top_percent": {"F 2p": 95, "the rest": 5}, "shares_within_0.3_eV_of_the_conduction_band_bottom_percent": {"Mn 3d": 59, "F 2p": 37, "the rest": 4}, "shares_of_the_highest_filled_state_percent": {"F 2p": 94, "the rest": 6}, "shares_of_the_lowest_empty_state_percent": {"Mn 3d": 59, "F 2p": 36, "the rest": 4}, "other_spins_edge_below_the_valence_band_top_eV": 0.0, "other_spins_edge_above_the_conduction_band_bottom_eV": 0.63, "top_and_bottom_have_opposite_spins": true}, "structure": {"cell": {"a": 8.337, "c": 6.24}, "sites": [["Cs", "2a", 0, 0, 0], ["Cs", "4h", 0.1914, 0.6914, 0.5], ["Mn", "2d", 0, 0.5, 0], ["F", "2b", 0, 0, 0.5], ["F", "4g", 0.1537, 0.6537, 0], ["F", "8k", 0.3919, 0.8919, 0.2072]], "relaxed_in": "r²SCAN+U (U = 1.7 eV on Mn)", "starting_structure": "a measured one from the Crystallography Open Database"}, "ground_state": {"method": "r²SCAN+U", "program": "our DFT code", "energy_above_hull_meV_per_atom": 0, "magnetic_order": "ferromagnetic", "kind_of_order_is_decided_in_this_method": false}, "notes_on_the_results": {"notes": ["The highest energy at which Cs 5p holds most of the states is −5.12 eV, with no empty range between that and the next filled states.", "The remaining notes are on the crystal's structure and ground state.", "The magnetic order is undecided, since the lowest states are too close to rank with confidence."]}, "run_times": {"this_property": ["Our DFT code, r²SCAN+U single point with density of states (22 atoms, 36 k-points, 441-point k-mesh for the density of states, spin-polarised): 45 s on 16 vCPUs (AMD EPYC)."]}}